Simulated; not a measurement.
{"formula": "La4Ti3O12", "space_group": "P-1", "property": "band gap", "method": {"name": "HSE06, without phonons or spin–orbit coupling, but for the values that name the coupling", "program": "dft", "known_error": "In our tests on 25 oxides of early transition metals to which it gave 2 to 4 eV, HSE06 missed the measured gap, mostly an edge of absorption, by 0.4 eV on average, and was usually too wide."}, "notes": ["Coordinates of k are in the reciprocal axes of the conventional cell."], "caution": "The crystal's structure or ground state is in some doubt; see the notes after the results.", "values": {"band_gap_eV": 3.44, "gap_type": "indirect, but nearly direct", "valence_top_at": "zone-boundary point k = (0.5, 0, −0.5)", "conduction_bottom_at": "Γ", "least_direct_gap_eV": 3.46, "least_direct_gap_at": "Γ", "band_gap_with_spin_orbit_eV": 3.43}, "measured": ["Measured on La4Ti3O12 (R-3): band gap 3.9 eV (powder, diffuse reflectance).", "Measured on La4Ti3O12 (R-3): band gap 3.95 eV (powder, diffuse reflectance onset).", "Measured on La4Ti3O12 (R-3): optical gap 3.9 eV (at an unstated temperature, from a diffuse-reflectance Tauc plot, on a powder)."], "structure": {"cell": {"a": 5.537, "b": 5.646, "c": 7.913, "alpha": 91.42, "beta": 90.72, "gamma": 90.51}, "sites": [["La", "2i", 0.0113, 0.5392, 0.2678], ["La", "2i", 0.4891, 0.069, 0.2729], ["Ti", "1a", 0, 0, 0], ["Ti", "1b", 0, 0, 0.5], ["Ti", "1e", 0.5, 0.5, 0], ["O", "2i", 0.0777, 0.0104, 0.7569], ["O", "2i", 0.176, 0.2864, 0.4653], ["O", "2i", 0.2194, 0.2765, 0.0457], ["O", "2i", 0.2731, 0.7849, 0.0469], ["O", "2i", 0.2837, 0.8242, 0.4575], ["O", "2i", 0.412, 0.5158, 0.7732]], "relaxed_in": "r²SCAN", "starting_structure": "a calculated one from the Materials Project"}, "ground_state": {"method": "r²SCAN", "program": "dft", "energy_above_hull_meV_per_atom": 84, "band_gap_eV": 2.3, "magnetic_order": "none"}, "notes_on_the_results": {"notes": ["The gap with spin–orbit coupling is HSE06's, less the 0.01 eV that the coupling takes from the gap in r²SCAN on this structure.", "The remaining notes are on the crystal's structure and ground state.", "Another structure of this formula, a measured one (COD 1526720) in space group R-3, lies 75 meV per atom below the crystal."]}, "run_times": {"this_property": ["HSE06 single point with band energies (19 atoms, 32 k-points, bands at 2 k-points): 20 s on 16 vCPUs (AMD EPYC).", "r²SCAN+SOC single point with band energies (19 atoms, 36 k-points, with a search for the band edges over many further k-points): 21 s on 16 vCPUs (AMD EPYC).", "Together these used 11 vCPU-minutes.", "Of these, the runs added for a study of the band edges with spin–orbit coupling (methods run: r²SCAN+SOC) used 5.6 vCPU-minutes.", "A calculation may also rest on runs that weren't added for it."]}}